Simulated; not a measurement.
{"formula": "CsK4ReO6", "space_group": "C2/m", "property": "spin–orbit splittings at the band edges", "method": {"name": "r²SCAN with spin–orbit coupling", "program": "dft", "known_error": "In our tests on 11 semiconductors with no atom heavier than tellurium, r²SCAN's split-off energies were typically 5% under the measured ones (in Carrier and Wei, arXiv:cond-mat/0403409), while its gaps are usually too narrow, and its spin splittings have had only one test against measurement (Sakano et al., arXiv:1205.3005)."}, "notes": ["The bands, and so the gap, were made self-consistent with spin–orbit coupling, with no atom moved.", "The crystal has an inversion, which with time reversal keeps every level twofold, so no band's spins are split.", "Coordinates of k are in the reciprocal axes of the conventional cell.", "The remaining notes are on the crystal's structure and ground state.", "The gap in r²SCAN is typically 20 to 30% too narrow, by our tests."], "values": {"r²SCAN_gap_without_the_coupling_eV": 2.71, "r²SCAN_gap_with_the_coupling_eV": 2.65, "valence_top_at": "zone-boundary point k = (0.5, 0.5, 0)", "conduction_bottom_at": "zone-boundary point k = (0.5, 0.5, −0.5)", "valence_spin_splitting_meV": 0, "valence_spin_splitting_coefficient_α_eV_Å": 0, "conduction_spin_splitting_meV": 0, "conduction_spin_splitting_coefficient_α_eV_Å": 0}, "structure": {"cell": {"a": 6.487, "b": 10.853, "c": 6.292, "beta": 106.09}, "sites": [["Cs", "2a", 0, 0, 0], ["K", "4g", 0, 0.3413, 0], ["K", "4h", 0, 0.1662, 0.5], ["Re", "2d", 0, 0.5, 0.5], ["O", "4i", 0.3164, 0, 0.6891], ["O", "8j", 0.1708, 0.3763, 0.6779]], "relaxed_in": "r²SCAN", "starting_structure": "a calculated one from the Open Quantum Materials Database"}, "ground_state": {"method": "r²SCAN", "program": "dft", "energy_above_hull_meV_per_atom": 15, "magnetic_order": "none"}, "notes_on_the_results": {"notes": ["Without the coupling, the valence edge at the zone-boundary point k = (0.5, 0.5, 0) has three levels within 192 meV. With it, the second pair of levels there lies 142 meV lower than the first, and the third 193 meV lower. The closest fit to one threefold level has a split-off energy of 15 meV. That doesn't count as a value, since unrelated levels can fit so small an energy by chance.", "Without the coupling, the conduction edge isn't a threefold level that lies clear of the other bands, so it gets no split-off energy."]}, "run_times": {"this_property": ["r²SCAN+SOC single point with band energies (12 atoms, 48 k-points, with a search for the band edges over many further k-points): 15 s on 16 vCPUs (Intel Xeon)."]}}